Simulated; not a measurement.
{"formula": "CaB6", "space_group": "Pm-3m", "property": "relaxed structure and formation energy", "method": {"name": "r²SCAN", "program": "dft", "known_error": "On alloys and other crystals with few anions or none in our tests, it missed measured formation enthalpies by 0.05 eV per atom and volumes by 1.5% on average."}, "notes": ["A learned potential took the relaxation's first steps, and DFT finished it. No distortion of lower symmetry was looked for, except any that an order of spins or orbitals brings, so the crystal may be unstable against one.", "The hull is built from a list of measured and predicted phases of these elements, in the same method. Most of those were relaxed by a learned potential and then loosely by DFT, which in a few left the potential's cell as it was.", "The formation energy is relative to fcc Ca and α-rhombohedral B.", "Our list of phases has no other structure of this formula, so none was compared."], "caution": "Some of these results are doubtful; see the notes after them.", "structure": {"cell": {"a": 4.137}, "sites": [["Ca", "1a", 0, 0, 0], ["B", "6f", 0.202, 0.5, 0.5]], "relaxed_in": "r²SCAN", "before_relaxation": {"source": "a measured one from the Crystallography Open Database", "space_group": "Pm-3m", "cell": {"a": 4.15}, "sites": [["Ca", "1a", 0, 0, 0], ["B", "6f", 0.2, 0.5, 0.5]]}}, "values": {"formation_energy_eV_per_atom": -0.477, "energy_above_hull_meV_per_atom": 0, "cohesive_energy_eV_per_atom": 6.08, "band_gap_eV": 0.0, "states_at_fermi_level_per_eV_per_atom": 0.015, "unenhanced_sommerfeld_coefficient_mJ_per_K2_per_mol_of_atoms": 0.04, "density_g_per_cm3": 2.46, "volume_Å3_per_atom": 10.11, "magnetic_order": "none", "dimensions_of_bonding": 3, "is_polar": false, "nearest_neighbours_Å": {"B–B": 1.67, "Ca–B": 3.04}, "neighbours": {"Ca": "24 B at 3.04 Å", "B": "5 B (1 at 1.67 and 4 at 1.74 Å) and 4 Ca at 3.04 Å"}, "lowest_mixture_of_other_formulas": [{"formula": "CaB4", "space_group": "P4/mbm", "share_of_atoms": 0.714, "formation_energy_eV_per_atom": -0.466, "structure_is_from": "the Materials Project"}, {"formula": "B", "share_of_atoms": 0.286}], "energy_above_that_mixture_meV_per_atom": -144}, "measured": ["Measured at an unlisted temperature: a = 4.150 Å (Zeitschrift für Physikalische Chemie, Abteilung B: Chemie der Elementarprozesse, Aufbau der Materie 19, 314, 1932; COD 1010302). Cells that old were often given in kX units, and so may be 0.2% too short. The relaxed volume is 0.9% smaller. In the measured cell, the relaxed fractional coordinates put every atom within 0.01 Å of its measured place.", "The measured band gap is 1.15 eV, at 20 to 30 K, by angle-resolved photoemission and x-ray spectra, on a single crystal, taken here to be of the form with space group Pm-3m (Denlinger et al., arXiv:cond-mat/0107429, 2001).", "The measured bulk modulus is 170 GPa, at room temperature, by x-ray diffraction under pressure, on a powder (Liu et al., Chinese Physics B, 2019).", "The measured hardness is 26.5 GPa, a Vickers hardness, under 0.29 N (quoted by Akopov, thesis, 2018).", "The measured melting point is 2508 K (quoted by Wikipedia).", "The measured highest Raman-active phonon that isn't an LO mode is 1279 cm⁻¹, at room temperature, by Raman scattering, on a powder (Liu et al., Chinese Physics B, 2019).", "A measured gap includes the effects of vibrations and of spin–orbit coupling, which usually narrow it, and an optical one is lower again by the exciton's binding. Where the gap is indirect, a value that isn't said to be direct or indirect may be the lowest direct gap.", "Measured: band gap 1.0 eV (at X point, approximate, ARPES).", "Measured: density 2.49 g/cm³ (298 K).", "Measured: density 2.43 g/cm³ (D2_1).", "Measured: formation enthalpy -28.6 kcal/mol (298 K).", "Measured: volume 10.17 Å³/atom (diffraction).", "Measured: volume 10.21 Å³/atom (diffraction)."], "notes_on_the_results": {"notes": ["The states at the Fermi level are averaged over about 0.1 eV. The mesh of k-points doesn't resolve so few, so they and the Sommerfeld coefficient are only rough.", "The relaxed crystal is itself among the listed phases, one from the Materials Project, and the Materials Project or the COD lists a sample in its space group.", "No moments survive from a start with parallel spins.", "Any gap is under 0.05 eV, as the valence and conduction bands touch or nearly do.", "Its bands, in r²SCAN, touch or overlap only slightly, and that functional can close a real gap."]}, "run_times": {"relaxation_and_ground_state": ["r²SCAN single point, 4 runs (7 atoms): from 1 s (500 k-points, light settings) to 4 s (500 k-points, spin-polarised, light settings) on 4 vCPUs, summing to 10 s.", "r²SCAN relaxation (7 atoms, 9×9×9 k-mesh, 4 steps): 3 s on one H100 GPU.", "r²SCAN single point with band energies, 4 runs (7 atoms, 686 k-points): from 1 s (bands at 14 k-points) to 7 s (bands at 346 k-points) on 4 vCPUs, summing to 13 s.", "Together these used 92 vCPU-seconds and 3 s of an H100."]}}